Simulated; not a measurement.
{"formula": "BiMg2InO6", "space_group": "R3", "property": "band gap's change with temperature", "method": {"name": "the non-adiabatic theory of Allen, Heine and Cardona, with r²SCAN's electrons and harmonic phonons from displaced atoms in a supercell, and a learned potential's thermal expansion", "program": "VASP 6.6.1, with our DFT code for the Born charges, the electronic permittivity and the expansion's effect on the gap; UPET 0.3.1 for the learned potentials; phonopy 4.13.0 to test the phonons; and our own scripts for the force constants, the longest polar waves, Fröhlich's estimate and the expansion", "known_error": "In our tests on tetrahedral group IV, III–V and II–VI semiconductors, 12 slopes near 300 K were typically 12% off measurement, mostly too gentle, and 15 zero-point shifts 40% off (most against the values in Miglio et al., arXiv:2011.12765), mostly too large in size, but other crystals may err far more: in LiH the method missed nearly all of the gap's measured fall from 0 to 300 K."}, "notes": ["Each shift, and each change of the cell, is from the static crystal, whose atoms are at rest. A band edge's shift is positive upward in energy. The edges' wave vectors are the ground state's, and a real or warm crystal may order its valleys otherwise. Excitons, spin–orbit coupling and the phonons' anharmonicity are left out.", "The thermal expansion is by the quasi-harmonic approximation to first order, in the learned potential PET-OMAD, on a structure that the potential relaxed and DFT didn't. Its strains are put on the cell that is given, and DFT gives their effect on the gap.", "Such potentials' expansions are typically 10 to 20% off measurement, and sometimes far more, and they often err on which axis expands more.", "The phonons were calculated in one supercell, of 80 atoms and with one wave vector for its electrons, and interpolated to a mesh of 16×16×16, with a correction for longer polar waves.", "A broadening of the levels by 20 meV leaves the polar phonons' part of the slope unsure by about 20%, and usually too steep.", "The interpolation has the atoms' dipoles but not their quadrupoles, which overstates the piezoelectric coupling to sound, and can steepen the gap's fall by a few hundredths of a meV/K.", "With Bi, spin–orbit coupling can change an edge and its shift.", "Fröhlich's binding, αħω, is what the field of the polar phonons alone would give a carrier at its band edge, and is only for comparison. Its mass is the square of the mean of √m over directions and over the edge's bands, a polar phonon's energy from the edge.", "A band edge's k is in the reciprocal vectors of the cell that is given.", "The gap at 300 K is the ground state's gap without spin–orbit coupling plus the shift, so it has that gap's error.", "The remaining notes are on the crystal's structure and ground state.", "The gap of an oxide of Zn, Cd, In or tetravalent Sn in r²SCAN is often half the real one."], "caution": "Some of these results are doubtful; see the notes after them.", "values": {"slope_at_300_K_meV_per_K": -0.7, "zero_point_shift_meV": -404, "shift_at_300_K_meV": -513, "change_from_0_to_300_K_meV": -109, "band_gap_at_300_K_in_r²SCAN_eV": 1.23, "by_vibrations_at_a_fixed_lattice": {"slope_at_300_K_meV_per_K": -0.6, "zero_point_shift_meV": -366, "shift_at_300_K_meV": -459}, "by_thermal_expansion": {"slope_at_300_K_meV_per_K": -0.1, "zero_point_shift_meV": -38, "shift_at_300_K_meV": -54}, "valence_edge_at_a_fixed_lattice": {"at": "a point near k = (0.21, 0.14, 0.17)", "slope_at_300_K_meV_per_K": 0.39, "zero_point_shift_meV": 251, "shift_at_300_K_meV": 315}, "conduction_edge_at_a_fixed_lattice": {"at": "Γ", "slope_at_300_K_meV_per_K": -0.2, "zero_point_shift_meV": -115, "shift_at_300_K_meV": -144}, "frohlich_coupling": {"hole": 3.6, "electron": 1.1}, "frohlich_binding_meV": {"hole": 246, "electron": 77}, "frohlich_mass_m_e": {"hole": 3.5, "electron": 0.35}, "mean_electronic_permittivity": 4.5, "mean_static_permittivity": 11.7, "mean_polar_phonon_meV": 68, "mean_phonon_meV": 44, "rms_displacement_along_one_axis_pm": {"O": {"0 K": 5.3, "300 K": 7.3}, "Mg": {"0 K": 4.9, "300 K": 7.2}, "In": {"0 K": 3.2, "300 K": 6.3}, "Bi": {"0 K": 2.6, "300 K": 5.5}}, "volume_change_in_a_learned_potential_percent": {"0 K": 0.87, "300 K": 1.22}, "axes_change_at_300_K_in_a_learned_potential_percent": {"a": 0.42, "c": 0.38}}, "structure": {"cell": {"a": 5.339, "c": 14.292}, "sites": [["Bi", "3a", 0, 0, 0], ["Mg", "3a", 0, 0, 0.2075], ["Mg", "3a", 0, 0, 0.7063], ["In", "3a", 0, 0, 0.4935], ["O", "9b", 0.0332, 0.3615, 0.2709], ["O", "9b", 0.0457, 0.6826, 0.7693]], "relaxed_in": "r²SCAN", "starting_structure": "a calculated one from the Alexandria database"}, "ground_state": {"method": "r²SCAN", "program": "our DFT code", "energy_above_hull_meV_per_atom": 0, "band_gap_eV": 1.74, "band_gap_with_spin_orbit_eV": 1.76, "magnetic_order": "none"}, "notes_on_the_results": {"notes": ["Relaxed again for the vibrations, in the same cell, the atoms move by up to 0.01 Å.", "A second learned potential, PET-MAD, gives its own expansion, likewise of a structure that it relaxed, which moves the gap by −38 meV at 0 K and −53 meV at 300 K, with a slope of −0.103 meV/K.", "Halving that mesh moves the shifts at 0 and 300 K by 13 and 8 meV, and the slope by 0.03 meV/K.", "Another valley lies close to the valence edge, and may shift differently.", "In VASP's runs for the vibrations, the gap between the wave vectors of the ground state's edges is 1.69 eV before any shift."]}, "run_times": {"this_property": ["Our DFT code, r²SCAN single point, 8 runs (10 atoms): from 8 s (5×5×5 k-mesh) to 15 s (7×7×7 k-mesh) on 4 vCPUs, summing to 1.8 min.", "Our DFT code, r²SCAN DFPT permittivity and Born charges with their ground state (10 atoms, 5×5×5 k-mesh, further k-points of its own for the field's response): 20 s on 16 vCPUs (AMD EPYC).", "The learned potential PET-OMAD, relaxation, and quasi-harmonic phonons in supercells (10-atom unit cell): 61 s on 4 vCPUs (AMD EPYC).", "Our DFT code, r²SCAN single point with band energies, 11 runs (10 atoms, 98 k-points): from 8 s (bands at 1 k-point) to 14 s (bands at 52 k-points) on 4 vCPUs, summing to 2.1 min.", "The learned potential PET-MAD, relaxation, and quasi-harmonic phonons in supercells (10-atom unit cell): 69 s on 4 vCPUs (Intel Xeon)."]}}